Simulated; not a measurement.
{"formula": "BiOI", "space_group": "P4/nmm", "property": "electronic permittivity and Born charges", "method": {"name": "HSE06 perturbation theory, with the ions held, on the structure from r²SCAN+rVV10", "program": "dft", "known_error": "In our tests of HSE06 on 19 crystals without moments, the electronic permittivity was typically 2% from the measured one, and at worst 35% too low."}, "notes": ["The indices and the reflectance, at normal incidence, hold well below the gap and above the vibrations, and the polarisability is by Clausius and Mossotti's relation. A single permittivity is a mean over directions, and the single index and the reflectance follow from the mean electronic permittivity. The principal indices are listed lowest first, and the birefringence is their spread.", "Tensors have x along a and y in the plane of a and b, and a Born tensor is that of the atom at its site's listed position, with a row for each direction of the field.", "The structure's stability wasn't tested in HSE06.", "The values leave out spin–orbit coupling.", "The remaining notes are on the crystal's structure and ground state.", "The gap in r²SCAN+rVV10 is typically 20 to 30% too narrow, by our tests.", "With spin–orbit coupling a gap in r²SCAN+rVV10 is usually too narrow, so it needn't be nearer the real one than the gap without."], "structure": {"origin_choice": 2, "cell": {"a": 3.99, "c": 9.239}, "sites": [["Bi", "2c", 0.25, 0.25, 0.1319], ["O", "2a", 0.75, 0.25, 0], ["I", "2c", 0.25, 0.25, 0.6689]], "relaxed_in": "r²SCAN+rVV10", "starting_structure": "a measured one from the Crystallography Open Database"}, "values": {"electronic_permittivity": 6.72, "refractive_index": 2.59, "principal_refractive_indices": [2.307, 2.723, 2.723], "birefringence": 0.416, "reflectance_below_the_gap": 0.196, "electronic_polarisability_Å3_per_formula_unit": 11.5, "electronic_permittivity_tensor": [[7.41, 0, 0], [0, 7.41, 0], [0, 0, 5.32]], "born_charges_e": [{"site": "Bi", "mean": 5.14, "tensor": [[6.0, 0, 0], [0, 6.0, 0], [0, 0, 3.4]]}, {"site": "O", "mean": -3.41, "tensor": [[-3.91, 0, 0], [0, -3.91, 0], [0, 0, -2.4]]}, {"site": "I", "mean": -1.73, "tensor": [[-2.09, 0, 0], [0, -2.09, 0], [0, 0, -1.0]]}]}, "ground_state": {"method": "r²SCAN+rVV10", "program": "dft", "energy_above_hull_meV_per_atom": 0, "magnetic_order": "none"}, "run_times": {"this_property": ["HSE06 single point (6 atoms, 32 k-points): 8 s on 16 vCPUs (AMD EPYC).", "HSE06 DFPT permittivity and Born charges with their ground state (6 atoms, 32 k-points, further k-points of its own for the field's response): 48 s on 16 vCPUs (AMD EPYC).", "Together these used 15 vCPU-minutes."]}}